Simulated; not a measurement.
{"formula": "Y2TeO6", "space_group": "P2_12_12_1", "property": "lattice thermal conductivity", "of": {"temperature_K": 600}, "method": {"name": "the phonons' Boltzmann equation with three-phonon, four-phonon and isotope scattering, and wave-like tunnelling between branches, on forces from r²SCAN", "program": "The DFT code, phono3py 4.13 and FourPhonon 1.3, with our own scripts for the force constants", "known_error": "In our test of r²SCAN near 300 K on 44 crystals that are bonded in three dimensions, it lay typically 13% above single crystals' measured values and 50% above polycrystals', and one in ten was off by a factor of 2."}, "notes": ["The conductivity is a mean over directions, for the perfect lattice as it is at 0 K, whether or not that survives to this temperature.", "The force constants were fitted to the forces in 70 randomly displaced supercells, with Born charges found by perturbation theory with r²SCAN.", "The strongest bonds set the cubic forces' share, which says little of a loosely held atom.", "The carriers' medians are weighted by the heat that each mode carries, and that of the free path needn't be the product of the other two. These medians follow whichever modes still carry the heat, so more scattering can raise them.", "Branches are counted from the lowest at each wavevector.", "The phonons' mesh has 175 wavevectors, and a listed mode's share of the heat is that of all its equivalent wavevectors together. The modes nearest Γ also stand for the longer waves that the mesh misses, so their shares, and those of the lowest frequencies, depend on the mesh.", "Tunnelling between branches is in the conductivity, and is left out of the shares of the heat and of the medians.", "The grains' walls are taken to scatter every phonon. The values by axis within one grain have the bulk crystal's tunnelling.", "An element's sites are numbered in the order in which the structure lists them.", "Wavevectors q are in the reciprocal axes of the conventional cell.", "The values leave out spin–orbit coupling.", "The remaining notes are on the crystal's structure and ground state.", "The gap in r²SCAN is typically 20 to 30% too narrow, by our tests."], "caution": "The crystal's structure or ground state is in some doubt; see the notes after the results.", "structure": {"cell": {"a": 5.264, "b": 9.074, "c": 9.944}, "sites": [["Y", "4a", 0.02, 0.1037, 0.4619], ["Y", "4a", 0.0381, 0.2173, 0.8649], ["Te", "4a", 0.0386, 0.4949, 0.352], ["O", "4a", 0.0858, 0.8452, 0.0289], ["O", "4a", 0.1676, 0.9482, 0.2985], ["O", "4a", 0.1824, 0.6402, 0.8214], ["O", "4a", 0.1874, 0.6402, 0.2386], ["O", "4a", 0.2321, 0.1139, 0.0701], ["O", "4a", 0.2428, 0.5853, 0.4944]], "relaxed_in": "r²SCAN", "starting_structure": "a measured one from the Crystallography Open Database"}, "values": {"conductivity_W_per_m_K": 2.4, "conductivity_by_axis_W_per_m_K": {"a": 2.5, "b": 2.3, "c": 2.3}, "isotopically_pure_conductivity_W_per_m_K": 2.4, "conductivity_in_100_nm_grains_W_per_m_K": 2.0, "conductivity_by_axis_within_one_100_nm_grain_W_per_m_K": {"a": 2.0, "b": 1.9, "c": 1.9}, "frequency_below_which_heat_is_carried_in_100_nm_grains_cm-1": {"50%": 63, "90%": 160}, "percent_of_heat_by_the_lowest_three_branches_in_100_nm_grains": 70, "lattice_thermal_diffusivity_mm2_per_s": 0.82, "isochoric_heat_capacity_MJ_per_m3_K": 2.9, "heat_carriers": {"median_free_path_nm": 20, "median_speed_km_per_s": 3.2, "median_lifetime_ps": 5.5, "percent_of_heat_capacity_that_carries_half_the_heat": 0.41}, "frequency_below_which_heat_is_carried_cm-1": {"50%": 59, "90%": 127}, "percent_of_heat_by_frequency_cm-1": {"0 to 50": 40, "50 to 75": 33, "75 to 100": 11, "100 to 125": 5, "125 to 150": 2, "150 to 175": 1, "175 to 200": 1, "200 to 225": 1, "225 to 250": 0, "over 250": 5}, "percent_of_heat_by_branch": {"1": 29, "2": 24, "3": 23, "4": 4, "5": 3, "6": 2, "7 to 108": 16}, "modes_that_carry_the_most_heat": [{"branch": 3, "at": "q = (1/7, 0, 0)", "equivalent_wavevectors": 2, "frequency_cm-1": 59, "speed_km_per_s": 6.2, "lifetime_ps": 11, "percent_of_heat": 5.1}, {"branch": 3, "at": "q = (0, 1/5, 0)", "equivalent_wavevectors": 2, "frequency_cm-1": 46, "speed_km_per_s": 6.1, "lifetime_ps": 9.9, "percent_of_heat": 3.4}, {"branch": 1, "at": "q = (1/7, 1/5, 1/5)", "equivalent_wavevectors": 8, "frequency_cm-1": 43, "speed_km_per_s": 3.0, "lifetime_ps": 12, "percent_of_heat": 3.3}, {"branch": 3, "at": "q = (0, 0, 1/5)", "equivalent_wavevectors": 2, "frequency_cm-1": 42, "speed_km_per_s": 6.0, "lifetime_ps": 11, "percent_of_heat": 3.3}, {"branch": 1, "at": "q = (1/7, 0, 1/5)", "equivalent_wavevectors": 4, "frequency_cm-1": 37, "speed_km_per_s": 3.2, "lifetime_ps": 15, "percent_of_heat": 2.8}, {"branch": 1, "at": "q = (0, 1/5, 1/5)", "equivalent_wavevectors": 4, "frequency_cm-1": 35, "speed_km_per_s": 3.5, "lifetime_ps": 14, "percent_of_heat": 2.8}, {"branch": 2, "at": "q = (1/7, 1/5, 1/5)", "equivalent_wavevectors": 8, "frequency_cm-1": 46, "speed_km_per_s": 3.3, "lifetime_ps": 7.9, "percent_of_heat": 2.7}, {"branch": 3, "at": "q = (0, 1/5, 1/5)", "equivalent_wavevectors": 4, "frequency_cm-1": 60, "speed_km_per_s": 5.6, "lifetime_ps": 5.3, "percent_of_heat": 2.6}], "heat_capacity_weighted_anharmonic_linewidth_percent_of_frequency": 3.4, "cubic_forces_at_classical_thermal_displacements_percent_of_harmonic": 19, "four_phonon_percent_of_heat_carrying_phonons_scattering": 6, "tunnelling_percent_of_conductivity": 23}, "ground_state": {"method": "r²SCAN", "program": "dft", "energy_above_hull_meV_per_atom": 0, "magnetic_order": "none"}, "notes_on_the_results": {"notes": ["The conductivity would be 5% higher without four-phonon scattering, and unchanged in the relaxation-time approximation.", "Our own correction for the longest sound waves, which phono3py's mesh samples poorly, gives 15% of the conductivity.", "Tunnelling isn't calculated again for the mean values without four-phonon scattering, with one isotope of each element and in grains, but is held at 0.55 W/(m K).", "By the fitted force constants, the lowest optical mode at Γ is 85 cm⁻¹, moving the atoms mostly along c, with 37% of its kinetic energy on Y (28% on Y1), 36% on Te and 27% on O; and the lowest mode of the waves that double the cell, at q = (0, 0, 1/2), is 54 cm⁻¹, moving the atoms mostly along b, with 46% of its kinetic energy on Y (25% on Y1 and 21% on Y2), 32% on Te and 22% on O.", "A separate calculation of its harmonic spectrum, by frozen waves, found no imaginary mode at its own wavevectors.", "The remaining notes are on the crystal's structure and ground state.", "Learned potentials relaxed some other structures of this formula and put them higher, and DFT didn't calculate them, so one may still be lower."]}, "run_times": {"this_property": ["Drawing of randomly displaced supercells: 4 s on 4 vCPUs (AMD EPYC).", "r²SCAN single point, 74 runs: from 15 s (108 atoms, 4 k-points) to 66 s (144 atoms, 4 k-points) on 16 vCPUs, summing to 39 min.", "r²SCAN DFPT permittivity and Born charges with their ground state (36 atoms, 24 k-points, further k-points of its own for the field's response): 56 s on 16 vCPUs (AMD EPYC).", "phono3py and FourPhonon, phonon Boltzmann transport with three-phonon scattering and randomly sampled four-phonon processes, after a fit of force constants to given forces (36 atoms, 175 three-phonon q-points): 12 min on 16 vCPUs (AMD EPYC).", "Together these used 14 vCPU-hours."]}}